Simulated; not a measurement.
{"formula": "Ti8GeSi7", "space_group": "P-1", "property": "Bader charges", "method": {"name": "r²SCAN, with Bader's analysis of the density", "program": "our DFT code", "known_error": "In our tests on over 100 crystals, our DFT code's and VASP's mean charges of an element differed by 0.01 e in the median, and by about 0.3 e at most, in perchlorates, where our DFT code's match a calculation with all the electrons."}, "notes": ["Sites are numbered by element in the order of the structure's list, and are given only where an element's atoms differ by 0.05 e or more.", "A Bader charge is not an oxidation state: in a salt it's usually smaller, and in an alloy it also counts how the atoms share the space.", "Our own script averages the atoms' charges, and gives any maximum of the density on a bond between two like atoms of a non-metal or metalloid to those atoms.", "Electrons between the atoms, as in an electride, count as an atom's unless the density has a maximum there."], "structure": {"cell": {"a": 8.227, "b": 8.233, "c": 8.837, "alpha": 110.16, "beta": 110.12, "gamma": 105.11}, "sites": [["Ti", "2i", 0.0361, 0.2114, 0.3754], ["Ti", "2i", 0.0871, 0.405, 0.1279], ["Ti", "2i", 0.1625, 0.8411, 0.3771], ["Ti", "2i", 0.2143, 0.0393, 0.1246], ["Ti", "2i", 0.2862, 0.4585, 0.872], ["Ti", "2i", 0.3359, 0.6592, 0.6243], ["Ti", "2i", 0.4129, 0.0894, 0.8751], ["Ti", "2i", 0.4608, 0.2888, 0.6227], ["Ge", "2i", 0.2594, 0.7118, 0.1248], ["Si", "2i", 0.0121, 0.4679, 0.625], ["Si", "2i", 0.0934, 0.1368, 0.8748], ["Si", "2i", 0.1565, 0.112, 0.625], ["Si", "2i", 0.2382, 0.7831, 0.8725], ["Si", "2i", 0.344, 0.3869, 0.3751], ["Si", "2i", 0.4068, 0.3622, 0.1249], ["Si", "2i", 0.49, 0.0353, 0.3773]], "relaxed_in": "r²SCAN", "starting_structure": "an ordered model of a disordered alloy, made by putting other elements into a structure from the Materials Project or the Crystallography Open Database and relaxing it with the learned potential PET-OMat"}, "values": {"mean_charges_e": {"Ti": 1.26, "Ge": -1.29, "Si": -1.25}, "charges_of_unlike_sites_e": {"Si1": -1.26, "Si2": -1.27, "Si3": -1.28, "Si4": -1.21, "Si5": -1.27, "Si6": -1.26, "Si7": -1.2}, "mean_basin_volumes_Å3": {"Ti": 10.7, "Ge": 19.8, "Si": 19.0}}, "ground_state": {"method": "r²SCAN", "program": "our DFT code", "energy_above_hull_meV_per_atom": 8, "magnetic_order": "none"}, "run_times": {"this_property": ["Our DFT code, r²SCAN single point with Bader charges (32 atoms, 6×6×6 k-mesh): 76 s on 16 vCPUs (AMD EPYC)."]}}